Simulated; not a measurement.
{"property": "how strain changes a hop's barrier", "host": "zinc-blende GaP", "formula": "GaP", "defect": "an interstitial As", "symbol": "As_i", "method": "Plane-wave PAW DFT, in a supercell of 256 sites with one k-point away from Γ, Gaussian smearing of 0.01 eV and no symmetry, at 0 K and without vibrations, dispersion or spin–orbit coupling. The starts are the lowest form and the highest saddle of the lowest path for long-range travel that a search with elastic bands had found in r²SCAN, without strain and with an older build. r²SCAN relaxed the atoms to 0.005 eV/Å without strain, and to 0.01 at each strain of the series. The saddle, to twice those forces, came from a minimum-mode search that tested its curvature and order once but not its ends, and was mostly followed by relaxations across that mode and our own Newton steps along it. HSE06 and PBEsol each moved the atoms again, without strain. Each method has its own lattice and elastic constants, and its cutoff's middle is 450 eV in r²SCAN, 390 eV in HSE06 and 390 eV in PBEsol. Each relaxed cell was searched for lower electronic states. A strained one starts from the unstrained structure and magnetic order, so another form may come lower under strain. Dipoles come from the stress less the perfect supercell's, averaged over the defect's own symmetry. Charged formation energies have Kumagai and Oba's correction, with r²SCAN's static permittivity and its slope in the strain. Their dipoles take the band edge's own slope, in place of the program's estimated offset. A barrier is a plain difference of energies.", "known_error": "This kind missed its check against measurements. The main methods missed five measured migration volumes, all small, by 93% of their mean size on average. Only one was in a host with a gap, germanium, where r²SCAN has the right sign but over twice the size. No saddle's anisotropy was checked. A migration volume can depend on the supercell's size, mostly in oxides and Ge. In r²SCAN a larger supercell changed 13 of 77 migration volumes by over 10% and 0.5 Å³, with a median of 19% among those. Ten of them were among the 32 in oxides, and two among the five in Ge.", "definitions": "Strain and stress are positive in tension. The conventional cell's a lies along x and its b in the plane of x and y, and tensors are listed as xx, yy, zz, yz, xz and xy. The elastic dipole is minus the formation energy's slope in the strain, with the atoms' chemical potentials fixed. The relaxation volume is that energy's slope in the pressure, where 1 Å³ is 6.24 meV/GPa. It's the crystal's change of volume at a fixed number of sites. An atom's listed neighbours are only its nearest, and may leave out bonds that are over about a tenth longer. A charged defect's values depend on where its electrons go, and have the Fermi level tied to the valence band's top unless they name the conduction band. Where a strain splits either edge, dipoles and slopes take its mean. The barrier is the saddle's energy over the lowest form's, which needn't lie beside it, and leaves out the defect's formation. The migration dipole is the saddle's less the mean over the lowest form's orientations, and a positive migration volume means that pressure raises the barrier. Under biaxial strain the crystal is a film on the named plane with a free face, and under uniaxial stress a bar along the named direction with free sides, both by linear elasticity. Slopes are for the printed orientation under each equivalent plane or direction. The series takes at each sign the one that lowers the energy most, as if the defect could turn, and does so for the form and the saddle separately, so it gives the easiest copy of this hop, which needn't be enough for long-range travel. The barrier's slopes hold only while a strain splits the lowest form's orientations by less than kT.", "notes": ["In its lowest form the added As has taken a site of P, and the lattice nearby has made room for the P that it ousted.", "Another saddle on the path lay within 0.15 eV of this one, and could become the highest under strain.", "Another form lay within 0.15 eV of the lowest, and could fall below it under strain.", "Another path's top lay within 0.15 eV of this saddle, and could come lower under strain.", "This charge needn't be the stable one at a given Fermi level.", "At a biaxial strain of -2% in r²SCAN, the saddle may have changed its form, as an atom moved 0.33 Å and its energy is 32 meV higher than the stresses account for.", "At a uniaxial strain of -1% in r²SCAN, the saddle may have changed its form, as an atom moved 0.46 Å and its energy is 48 meV higher than the stresses account for."], "host_crystal": {"space_group": "F-43m", "a_b_c_Å": {"r²SCAN": [5.452, 5.452, 5.452], "HSE06": [5.465, 5.465, 5.465], "PBEsol": [5.438, 5.438, 5.438]}, "volume_per_atom_Å3": {"r²SCAN": 20.26, "HSE06": 20.4, "PBEsol": 20.1}, "bulk_modulus_GPa": {"r²SCAN": 88, "HSE06": 88, "PBEsol": 85}, "elastic_constants_in_r²SCAN_GPa": {"C11": 142, "C12": 61, "C44": 73}, "band_gap_eV": {"r²SCAN": 1.85, "HSE06": 2.27, "PBEsol": 1.46}, "gap_under_pressure_meV_per_GPa": {"r²SCAN": -19.1, "HSE06": -20.1, "PBEsol": -21.1}}, "lowest_form": {"charge": 1, "net_spin_μB": 0, "structure_in_r²SCAN": {"point_group_within_0.04_Å": "m", "in_words": "One As has 4 Ga at 2.42 to 2.44 Å, and lies on a site of P, which in the perfect crystal has 4 neighbours at a mean 2.36 Å. One P lies between the sites, with 2 P at 2.20 Å and 1 Ga at 2.22 Å. One Ga has 3 P at 2.22 to 2.26 Å, and lies 0.94 Å from a site of Ga, which in the perfect crystal has 4 neighbours at a mean 2.36 Å. The host's other largest moves are P by 0.49 Å.", "nearest_atoms_Å": ["As 0.72 0.72 2.71", "P -0.12 -0.11 -0.30", "Ga -0.61 -0.61 -2.40", "P 0.72 -2.09 0.17", "P -2.09 0.72 0.18", "P -2.12 -2.13 -3.05", "P 0.88 0.87 -3.26", "Ga -0.69 -0.69 4.08", "Ga 2.12 2.12 4.09", "Ga 2.22 -0.70 1.40", "Ga -0.70 2.22 1.40"]}, "Bader_charges_and_volumes_in_r²SCAN": "As -0.77 e and 26.5 Å³; P -0.33 e and 19.7 Å³; Ga +0.83 e and 16.1 Å³; the perfect host's Ga +0.92 e and 14.7 Å³; the perfect host's P -0.92 e and 25.8 Å³", "elastic_dipole_eV": {"r²SCAN": [11.3, 11.3, 24.2, -0.8, -0.8, 1.7], "HSE06": [10.9, 10.9, 23.7, -0.8, -0.8, 1.8], "PBEsol": [10.5, 10.5, 21.8, -0.7, -0.7, 1.4]}, "relaxation_volume_Å3": {"r²SCAN": 28.4, "HSE06": 27.7, "PBEsol": 26.9}, "relaxation_volume_with_the_Fermi_level_at_the_conduction_band_Å3": {"r²SCAN": 25.4, "HSE06": 24.5, "PBEsol": 23.5}}, "saddle": {"charge": 1, "net_spin_μB": 0, "structure_in_r²SCAN": {"point_group_within_0.04_Å": "1", "in_words": "One As lies between the sites, with 1 P at 2.18 Å and 1 Ga at 2.38 Å. One P has 1 As at 2.18 Å and 3 Ga at 2.33 to 2.59 Å, and lies 0.98 Å from a site of P, which in the perfect crystal has 4 neighbours at a mean 2.36 Å. The host's other largest moves are Ga by 0.49 Å, Ga by 0.35 Å and Ga by 0.31 Å.", "nearest_atoms_Å": ["P -0.03 0.69 -0.84", "As 0.03 -0.69 0.84", "Ga -1.97 1.66 -1.67", "Ga -2.13 -1.42 1.54", "Ga 1.11 -1.28 -1.79", "Ga 1.04 1.76 1.26"]}, "Bader_charges_and_volumes_in_r²SCAN": "As -0.13 e and 21.7 Å³; P -0.64 e and 23.3 Å³", "elastic_dipole_eV": {"r²SCAN": [13.7, 14.3, 16.3, -5.4, -5.6, 0.5], "HSE06": [13.1, 13.7, 16.1, -4.9, -6.6, 0.4], "PBEsol": [11.9, 13.1, 14.4, -4.3, -5.8, 0.1]}, "relaxation_volume_Å3": {"r²SCAN": 27.0, "HSE06": 26.1, "PBEsol": 24.8}, "relaxation_volume_with_the_Fermi_level_at_the_conduction_band_Å3": {"r²SCAN": 23.9, "HSE06": 22.9, "PBEsol": 21.4}}, "hop": {"largest_moves_between_its_ends": "As by (0.0, 1.2, 1.2) Å", "barrier_eV": {"r²SCAN": 0.87, "HSE06": 0.9, "PBEsol": 0.66}, "migration_dipole_eV": {"r²SCAN": [-1.9, -1.3, 0.7, -5.4, -5.6, 0.5], "HSE06": [-2.0, -1.5, 0.9, -4.9, -6.6, 0.4], "PBEsol": [-2.3, -1.1, 0.2, -4.3, -5.8, 0.1]}, "migration_volume_Å3": {"r²SCAN": -1.5, "HSE06": -1.6, "PBEsol": -2.0}, "slopes_of_the_barrier": {"meV_per_%_of_biaxial_strain": {"(0 0 1)": {"r²SCAN": 38, "HSE06": 43, "PBEsol": 36}, "(0 1 0)": {"r²SCAN": 1, "HSE06": -1, "PBEsol": 12}, "(1 0 0)": {"r²SCAN": -11, "HSE06": -12, "PBEsol": -12}}, "meV_per_%_of_strain_under_uniaxial_stress": {"[1 1 0]": {"r²SCAN": 13, "HSE06": 17, "PBEsol": 16}, "[1 -1 0]": {"r²SCAN": 24, "HSE06": 25, "PBEsol": 19}, "[1 0 -1]": {"r²SCAN": -56, "HSE06": -68, "PBEsol": -54}, "[0 1 1]": {"r²SCAN": 50, "HSE06": 44, "PBEsol": 38}, "[0 1 -1]": {"r²SCAN": -60, "HSE06": -56, "PBEsol": -50}, "[1 0 1]": {"r²SCAN": 57, "HSE06": 67, "PBEsol": 65}}}, "classical_rates_with_an_assumed_prefactor_of_1e13_per_s": {"at_400_°C": {"log10_of_hops_per_s": {"r²SCAN": 6.5, "HSE06": 6.2, "PBEsol": 8.0}, "factor_at_1_GPa_of_pressure": {"r²SCAN": 1.2, "HSE06": 1.2, "PBEsol": 1.2}, "range_of_the_methods_in_decades": 1.8}}}, "agreement_of_the_methods": "Each of the defect's volumes and slopes has 3 methods. Of the 14 that aren't close to zero, they differ on the sign of 1 (the biaxial slope for the barrier on (0 1 0)), and their range is a median 17% of the largest size.", "series_in_r²SCAN": {"hydrostatic_pressure": {"volume_change_%": [-1.5, 0.0, 1.5], "pressure_GPa": [1.36, 0.0, -1.27], "lowest_form": {"mean_distance_from_As_to_its_4_nearest_Ga_Å": [2.42, 2.431, 2.442]}, "saddle": {"mean_distance_from_As_to_its_1_nearest_P_Å": [2.18, 2.18, 2.179]}, "barrier_eV": [0.861, 0.873, 0.885]}, "biaxial_strain_on_(0 0 1)_unless_another_is_named": {"strain_%": [-2.0, -1.0, 0.0, 1.0, 2.0], "stress_GPa": [-3.24, -1.57, 0.0, 1.46, 2.83], "volume_change_per_unit_strain": 1.15, "lowest_form": {"plane": ["(0 0 1)", "(0 0 1)", null, "(0 1 0)", "(0 1 0)"], "mean_distance_from_As_to_its_4_nearest_Ga_Å": [2.414, 2.422, 2.431, 2.439, 2.448]}, "saddle": {"plane": ["(0 0 1)", "(0 0 1)", null, "(1 0 0)", "(1 0 0)"], "mean_distance_from_As_to_its_1_nearest_P_Å": [2.164, 2.177, 2.18, 2.183, 2.186]}, "barrier_eV": [1.147, 0.995, 0.873, 0.941, 1.006]}, "uniaxial_stress_along_[1 1 0]_unless_another_is_named": {"strain_%": [-1.0, 0.0, 1.0], "stress_GPa": [-1.52, 0.0, 1.45], "volume_change_per_unit_strain": 0.56, "lowest_form": {"direction": ["[1 -1 0]", null, "[1 0 -1]"], "mean_distance_from_As_to_its_4_nearest_Ga_Å": [2.426, 2.431, 2.435]}, "saddle": {"direction": ["[1 0 1]", null, "[0 1 -1]"], "mean_distance_from_As_to_its_1_nearest_P_Å": [2.165, 2.18, 2.182]}, "barrier_eV": [0.967, 0.873, 0.866]}}, "run_times": ["r²SCAN relaxation and search for lower states of the perfect supercell, in the DFT code (256 atoms): 176 s on 32 vCPUs (AMD EPYC).", "r²SCAN relaxation and search for lower states, in the DFT code (257 atoms): 478 s on 32 vCPUs (Intel Xeon).", "r²SCAN relaxations and searches for lower states under strain of the perfect supercell, in the DFT code, 8 runs (256 atoms): 272 to 649 s each on 32 vCPUs (AMD EPYC).", "r²SCAN relaxations and searches for lower states under strain, in the DFT code (257 atoms): 2,207 s on 32 vCPUs (AMD EPYC 9755).", "r²SCAN saddle search and search for lower states, in the DFT code (257 atoms): 2,203 s on 32 vCPUs (AMD EPYC 9755).", "r²SCAN saddle searches and searches for lower states under strain, in the DFT code (257 atoms): 8,792 s on 32 vCPUs (AMD EPYC 9755).", "HSE06 relaxation and search for lower states of the perfect supercell, in the DFT code (256 atoms): 56 s on one H200.", "HSE06 relaxation and search for lower states, in the DFT code (257 atoms): 65 s on one H100.", "HSE06 saddle search and search for lower states, in the DFT code (257 atoms): 106 s on one H100.", "PBEsol relaxation and search for lower states of the perfect supercell, in the DFT code (256 atoms): 196 s on 16 vCPUs (AMD EPYC).", "PBEsol relaxation and search for lower states, in the DFT code (257 atoms): 492 s on 16 vCPUs (AMD EPYC 9755).", "PBEsol saddle search and search for lower states, in the DFT code (257 atoms): 713 s on 16 vCPUs (AMD EPYC 9755)."]}